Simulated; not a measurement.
{"formula": "Sc2HfRu3Si3", "space_group": "Amm2", "property": "magnetic ground state among collinear orders", "method": {"name": "r²SCAN", "program": "dft", "known_error": "On metals with no moment on V to Ni or in an f shell in our tests, it told rightly whether a magnet has a net moment or is an antiferromagnet in 4 of 7, gave moments to 7 of 18 that have no magnetic order, and made weak magnets' moments several times too large. Its competing phases and elements may have used one too. Put on one zero, their energies agreed within 0.13 meV per atom in nine of ten, but about one magnetic run in fifty ended in another state."}, "notes": ["The moments are spins alone, and a site's is that within a sphere whose radius is about 0.4 of its atom's shortest bond.", "A label such as Ru1 counts that element's sites, in the structure's order.", "The values with spin–orbit coupling rest on a further run, with no atom moved and the spins started along c. All the others leave it out.", "The polarisation is averaged over about 0.1 eV."], "caution": "Some of these results are doubtful; see the notes after them.", "values": {"magnetic_order": "ferrimagnetic", "kind_of_order_is_decided_in_this_method": false, "net_moment_μB_per_formula_unit": 0.1, "magnetisation_T": 0.009, "site_moments_μB": {"Ru1": -0.2, "Ru2": 0.15}, "spin_polarisation_at_fermi_level_percent": 5, "with_spin_orbit": {"sizes_of_spin_moments_μB": {"Ru": 0.15}, "net_spin_moment_μB_per_formula_unit": 0.1}, "without_it_on_the_same_k_points": {"sizes_of_spin_moments_μB": {"Ru": 0.15}, "net_spin_moment_μB_per_formula_unit": 0.11}, "list_of_orders": [{"order": "parallel spins (0.2 μB on only 1/3 of the Ru)", "energy_meV_per_magnetic_atom": -2.3}, {"order": "spins opposed in none of the Ru2–Ru2 pairs at 2.91 Å, none of the Ru1–Ru2 pairs at 2.96 Å and all at 4.52 Å (0.2 μB on only 1/3 of the Ru)", "energy_meV_per_magnetic_atom": -1.9}, {"order": "parallel spins on Ru1 with Ru2 opposed (0.2 μB on only 1/3 of the Ru)", "energy_meV_per_magnetic_atom": 0}, {"order": "spins opposed in all of the Ru2–Ru2 pairs at 2.91 Å, half of the Ru1–Ru2 pairs at 2.96 Å and half at 4.52 Å (0.2 μB on only 2/3 of the Ru)", "energy_meV_per_magnetic_atom": 0.1}]}, "structure": {"cell": {"a": 3.446, "b": 11.783, "c": 6.831}, "sites": [["Sc", "4d", 0, 0.2025, 0], ["Hf", "2a", 0, 0, 0.3895], ["Ru", "2b", 0.5, 0, 0.0462], ["Ru", "4e", 0.5, 0.1234, 0.6695], ["Si", "2a", 0, 0, 0.7966], ["Si", "4e", 0.5, 0.168, 0.296]], "relaxed_in": "r²SCAN", "starting_structure": "a calculated one from the Open Quantum Materials Database"}, "ground_state": {"method": "r²SCAN", "program": "dft", "energy_above_hull_meV_per_atom": 3}, "notes_on_the_results": {"notes": ["Another order lies about as low in the rougher runs, and the net moment is small, so the kind of order isn't decided.", "By their coarse meshes of k-points, the list's energies can be several meV off.", "Spins are parallel out to 2.91 Å, and opposed in all of the Ru1–Ru2 pairs at 2.96 Å and in none of the Ru1–Ru1 pairs at 3.45 Å. DFT often gives a metal weak moments that the real one lacks, so this one's may not be real.", "This is the lowest state found from seven collinear starts. The list's distances and energies, per Ru, are from rougher runs with fewer k-points, on the structure relaxed from parallel spins. The order that ends lowest has none of Ru2–Ru2 at 2.91 Å, all of Ru1–Ru2 at 2.96 Å and all at 4.52 Å opposed. The differences below zero are too small for those runs to tell, and the lowest had no final run. The list leaves out the state without moments, which lies at +3.8."]}}